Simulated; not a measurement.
{"formula": "MnPd15Sb4", "space_group": "P4/mmm", "property": "plasma frequency and Fermi velocity", "method": {"name": "r²SCAN", "program": "The DFT code and BoltzTraP2 26.3.1", "known_error": "In our tests on 28 metals, its plasma frequencies missed the measured ones by 13% in the median and were mostly too high, most of all in the magnets Fe and FeSn, at 1.7 and 2.6 times the measured."}, "notes": ["BoltzTraP2 interpolated the bands from 1143 irreducible k-points. The sums over the Fermi surface are at 300 K, without spin–orbit coupling. The plasma frequency is Drude's, unscreened. All electrons are taken to have one mean free path λ, which isn't calculated. Correlations that make electrons heavier are left out.", "These are the figures of the magnetic order that is given, and can change much with that order.", "The remaining notes are on the crystal's structure and ground state.", "r²SCAN can give a metal moments that are too large, or that the real one lacks, and can choose the wrong order."], "caution": "The crystal's structure or ground state is in some doubt; see the notes after the results.", "values": {"plasma_frequency_eV": 2.89, "rms_fermi_velocity_1e5_m_per_s": 3.62, "resistivity_times_mean_free_path_1e-16_ohm_m2": 23.1, "lowest_plasma_frequency_eV": 2.24, "highest_plasma_frequency_eV": 3.17, "resistivity_times_mean_free_path_along_best_axis_1e-16_ohm_m2": 19.0, "resistivity_times_mean_free_path_along_worst_axis_1e-16_ohm_m2": 40.5, "spin_polarisation_of_current_percent": 2}, "structure": {"cell": {"a": 4.012, "c": 19.867}, "sites": [["Mn", "1a", 0, 0, 0], ["Pd", "1c", 0.5, 0.5, 0], ["Pd", "2e", 0, 0.5, 0.5], ["Pd", "2h", 0.5, 0.5, 0.2001], ["Pd", "2h", 0.5, 0.5, 0.3998], ["Pd", "4i", 0, 0.5, 0.0964], ["Pd", "4i", 0, 0.5, 0.2986], ["Sb", "2g", 0, 0, 0.1905], ["Sb", "2g", 0, 0, 0.3972]], "relaxed_in": "r²SCAN", "starting_structure": "a calculated one from the Alexandria database"}, "ground_state": {"method": "r²SCAN", "program": "dft", "energy_above_hull_meV_per_atom": 38, "magnetic_order": "ferromagnetic", "kind_of_order_is_decided_in_this_method": false}, "notes_on_the_results": {"notes": ["The plasma frequency is 3.17 eV in the ab plane and 2.24 along c, with a root mean square of 2.89.", "The resistivity times λ is 19.0 × 10⁻¹⁶ Ω m² in the ab plane and 40.5 along c, with a harmonic mean of 23.1.", "The mean plasma frequency is 2.06 eV for the majority spin and 2.03 eV for the minority spin, which add in squares. In these sums the two spins have 0.19 and 0.20 states per eV and atom, with root-mean-square velocities of 3.73 and 3.51 × 10⁵ m/s. With one relaxation time, the current's spin polarisation is 2%, in favour of the majority spin.", "The remaining notes are on the crystal's structure and ground state.", "The magnetic order is undecided, since the lowest states are too close to rank with confidence."]}, "run_times": {"this_property": ["r²SCAN single point with band energies, 18 runs (20 atoms, 676 k-points, spin-polarised): from 75 s (bands at 40 k-points) to 3.6 min (bands at 229 k-points) on 16 vCPUs, summing to 42 min.", "BoltzTraP2, band interpolation and Boltzmann transport, 5 runs (20 atoms): from 5 s (23 bands, 40 irreducible k-points) to 16 s (25 bands, 1,143 irreducible k-points) on 4 vCPUs (AMD EPYC), summing to 45 s.", "Together these used 11 vCPU-hours."]}}